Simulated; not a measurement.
{"fragment": "Al(N(CH3)2)(iPr-amd)", "formula": "AlC10H23N3", "abbreviations": {"iPr-amd": "N,N'-diisopropylacetamidinate, C8H17N2"}, "face": "Ni₂Al₃(10-11)", "about": "Part of a network of reactions for the thermal atomic layer deposition of Ni2Al3 on itself. The slab was cut from the crystal at rev-vdW-DF2's lattice (a = 4.023, c = 4.895 Å), and is 8.5 Å thick, with its lowest 56% of atoms held and Al outermost. In rev-vdW-DF2 it had the lowest surface energy of 27 endings of 9 low-index faces that aren't polar, each in its smallest cell, at chemical potentials midway between those of the film's equilibria with its two neighbouring solids. In rev-vdW-DF2's tests of this slab with Cl, CO and an adatom, a finer k-mesh than the energies' moved an energy of adsorption by up to 0.01 eV (0.9%), a wider cell (where the site was the same) by 0.01 eV (0.9%), and more held layers by 0.04 eV (2.9%), where the percentages are of those energies' mean size.", "method": "Plane-wave PAW DFT. rev-vdW-DF2 made the structures and vibrations, from starts that learned potentials proposed, and r²SCAN+rVV10, optB88-vdW and RPBE are single points on those structures. optB88-vdW is close kin to rev-vdW-DF2, so their agreement shows little, and RPBE has no dispersion, so it binds large fragments too weakly. A star marks what is adsorbed. Each fragment is alone in its cell on a clean face, where a film that grows is crowded and rough. Energies are electronic, with no zero-point energy unless they say so. The slab is Al96Ni48, with its lowest 80 atoms held, in a cell of 1.93 nm² by 27.5 Å, with a dipole correction. Its k-mesh is 2×2 shifted for structures and 3×3 for energies, which are extrapolated from a Gaussian smearing of 0.2 eV. Each energy had a search for lower electronic states. rev-vdW-DF2's also tested for a magnet, and the other methods have spin only where it found one. Free molecules and solids were relaxed in rev-vdW-DF2 too, in cells and meshes of their own, and each method has one cutoff for them and the slab. Atoms count as bonded within 1.22 times the sum of their covalent radii plus 0.1 Å, and hollows of different stacking aren't told apart. Wavenumbers are with the slab held still, so by the reduced mass the stretch of a bond to one of its atoms is too low, by up to about half where that atom is much the lighter.", "search": "The learned potential PET-MAD relaxed 112 starts, which were made by docking it at random sites. It then tried 96 changes to the lowest. Another learned potential relaxed 144 more starts. DFT relaxed 4 of the proposed structures.", "known_errors": ["Against 9 binding energies of H, O and small molecules on Ru, Rh and Ir, derived from measurements, the mean absolute error was 0.33 eV (29% of the mean size) in rev-vdW-DF2, 0.49 (43%) in r²SCAN+rVV10, 0.33 (29%) in optB88-vdW and 0.29 (25%) in RPBE. In rev-vdW-DF2, all of them were too strong. RPBE's error is mostly that of NH₃ and two alkanes, which it binds too weakly or not at all. In rev-vdW-DF2, 7 differences between them of over 0.2 eV (0.61 on average) were 25% off, and 100% had the right sign. So rev-vdW-DF2 missed our pass mark (0.2 eV and 25%, with differences under 50% off and 85% right in sign). Trends between faces are barely tested. No measured case had a halogen, a precursor or a large ligand, or was on Mo or a compound.", "In all 26 whole reactions that were checked against tabulated enthalpies (of metal halides, carbonyls and RuO₄), all four methods put the way from the gaseous precursor to the film too far uphill, by a mean 1.6 to 1.9 eV a molecule (47% to 57% of the mean size). Their spread doesn't show this error, and how it's shared among the steps is unknown.", "A random 75 early fragments were searched again, about three times as hard and from another seed. In rev-vdW-DF2 that found a state over 0.1 eV lower (3% of a mean formation energy) in 6 of them, by at most 0.8 eV. The larger ones among them had had about 50 to 65 starts on PET-MAD, where later ones have 112."], "first_starts_that_became_something_else_on_PET-MAD": {"Al(N(CH3)2)* + iPr-amd*": 1}, "formation_energy_eV": {"reaction": "Al(solid) + 10 CH4(g) + 3 NH3(g) → Al(N(CH3)2)(iPr-amd)* + 13 H2(g)", "rev-vdW-DF2": 5.18, "r²SCAN+rVV10": 6.24, "optB88-vdW": 4.69, "RPBE": 9.64, "range": "4.95 eV, 77% of their mean size (1.55 eV without RPBE)", "signs": "agree"}, "in_rev-vdW-DF2": {"bonded": "Al to 3 Al; C to 1 Al; N to 1 Al (×2)", "bonds_to_the_slab_Å": {"Al1–Al(s)": [2.52, 3.04, 3.04], "C6–Al(s)": [2.07], "N7–Al(s)": [2.03], "N18–Al(s)": [2.03]}, "own_bonds_Å": {"Al1–C6": 2.52, "C2–C6": 1.52, "Al1–N7": 1.98, "C6–N7": 1.57, "N7–C8": 1.5, "C8–C10": 1.53, "C8–C14": 1.53, "Al1–N18": 1.98, "C6–N18": 1.57, "N18–C19": 1.5, "C19–C21": 1.53, "C19–C25": 1.53, "Al1–N33": 1.81, "C29–N33": 1.45, "N33–C34": 1.45}, "bader_charge_e": "not given, as its basins were doubtful", "work_function_eV": {"clean": 3.88, "with_it": 3.46}, "largest_move_of_a_slab_atom_Å": 0.36, "poses_and_their_eV_above_it_on_the_structures_mesh": [["Al to 3 Al; C to 1 Al; N to 1 Al (×2)", 0.0], ["Al to 2 Al; N to 1 Al", 0.1], ["Al to 4 Al; N to 1 Al", 0.13], ["Al to 4 Al; N to 1 Al (×2)", 0.53]], "structure_Å": "Al1 0.00 0.00 2.29; C2 2.95 -1.98 3.16; H3 3.01 -3.07 3.06; H4 3.98 -1.62 3.06; H5 2.62 -1.76 4.19; C6 2.08 -1.40 2.06; N7 0.59 -1.88 2.14; C8 0.20 -2.82 3.24; H9 0.70 -2.49 4.16; C10 -1.31 -2.76 3.50; H11 -1.65 -1.74 3.71; H12 -1.87 -3.14 2.62; H13 -1.57 -3.41 4.35; C14 0.58 -4.29 2.99; H15 -0.08 -4.72 2.22; H16 1.62 -4.42 2.68; H17 0.42 -4.88 3.91; N18 1.96 0.16 2.14; C19 2.68 0.89 3.24; H20 2.57 0.30 4.16; C21 2.06 2.26 3.49; H22 2.20 2.92 2.62; H23 0.98 2.19 3.70; H24 2.56 2.75 4.34; C25 4.18 1.09 2.99; H26 4.71 0.18 2.68; H27 4.34 1.86 2.22; H28 4.67 1.46 3.91; C29 -0.35 0.24 5.16; H30 0.57 -0.37 5.14; H31 -0.12 1.15 5.75; H32 -1.10 -0.33 5.75; N33 -0.80 0.54 3.83; C34 -2.02 1.33 3.83; H35 -1.87 2.31 4.35; H36 -2.34 1.55 2.80; H37 -2.85 0.82 4.35; Al(s) -0.68 0.45 -0.09; Al(s) -0.04 -2.25 0.25; Al(s) 2.07 0.90 0.25; Al(s) 2.77 -1.85 0.16"}, "run_times": ["a search for a fragment's poses with the learned potential PET-MAD (181 atoms): 3,201 s on 16 vCPUs (Intel Xeon).", "relaxations with a learned potential, and not DFT (181 atoms): 37 s on one shared H100.", "rev-vdW-DF2 relaxation of a slab, 5 runs (144 to 181 atoms): 128 to 1,357 s each on 16 vCPUs (AMD EPYC, Intel Xeon).", "rev-vdW-DF2 single point on a slab, with a search for lower electronic states, 2 runs (144 atoms): 99 to 707 s each on 16 vCPUs (AMD EPYC, Intel Xeon).", "r²SCAN+rVV10 single point on a slab, with a search for lower electronic states, 2 runs (144 to 181 atoms): 367 to 380 s each on 16 vCPUs (AMD EPYC, Intel Xeon).", "optB88-vdW single point on a slab, with a search for lower electronic states, 2 runs (144 to 181 atoms): 102 to 279 s each on 16 vCPUs (AMD EPYC, Intel Xeon).", "RPBE single point on a slab, with a search for lower electronic states, 2 runs (144 to 181 atoms): 76 to 107 s each on 16 vCPUs (AMD EPYC).", "a run of the DFT code that needed more memory (181 atoms): 327 s on 16 vCPUs (AMD EPYC).", "rev-vdW-DF2 single point on a slab, with a search for lower electronic states (181 atoms): 748 s on 32 vCPUs (Intel Xeon).", "rev-vdW-DF2 force constants of an adsorbate by finite differences in the DFT code, 7 runs (181 atoms): 1,189 to 5,348 s each on 16 vCPUs (AMD EPYC, Intel Xeon)."]}